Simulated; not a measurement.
{"formula": "Tl2Cu2PaS4", "space_group": "C2/m", "property": "relaxed structure and formation energy", "method": {"name": "r²SCAN", "program": "dft", "known_error": "On compounds of Pa to Cm in our tests, with or without rVV10, it missed over 50 measured formation enthalpies by 0.07 to 0.08 eV per atom and 147 volumes by 2.2% on average. Its competing phases and elements may have used any of our builds. Put on one zero, their energies agreed within 0.13 meV per atom in nine of ten, but about one magnetic run in fifty ended in another state."}, "notes": ["A learned potential took the relaxation's first steps, and DFT finished it. No distortion of lower symmetry was looked for, except any that an order of spins or orbitals brings, so the crystal may be unstable against one.", "The values with spin–orbit coupling rest on a further run, with no atom moved and the spins started along c. All the others leave it out. With Pa to Cm we haven't tested the coupling's effect on the formation energy against measurement, and it can differ much between functionals and between programs.", "The hull is built from a list of measured and predicted phases of these elements, in the same method. Most of those were relaxed by a learned potential and then loosely by DFT, which in a few left the potential's cell as it was.", "In our tests the cohesive energies of 22 transition metals missed by 0.4 eV per atom on average, and a compound carries its elements' errors in proportion.", "In our tests the cohesive energies of Th to Cm missed by up to 1 eV per atom.", "Without spin–orbit coupling, which lowers free atoms of Tl, Pb, Bi and Po, the cohesive energy is too high.", "The states at the Fermi level are averaged over about 0.1 eV.", "A label such as S1 counts that element's sites, in the structure's order.", "The formation energy is relative to hcp Tl, fcc Cu, tetragonal Pa and orthorhombic S₈.", "Our list of phases has no other structure of this formula, so none was compared.", "Few compounds of Pa have been made, so a missing competing phase is likelier than usual.", "A partly filled 5f shell has several states in r²SCAN, and a calculation can end in one that is up to 0.1 eV per atom above the lowest, with another gap and another ranking of the magnetic orders.", "The moments on protactinium are the spins alone, without the orbital moment, which opposes the spin and is usually as large or larger. The real moments on protactinium, and their order, may be quite different, or they may vanish.", "Protactinium has no stable isotope, so this crystal is radioactive.", "r²SCAN can give a metal moments that are too large, or that the real one lacks, and can choose the wrong order."], "caution": "Some of these results are doubtful; see the notes after them.", "values": {"formation_energy_eV_per_atom": -0.938, "energy_above_hull_meV_per_atom": 0, "cohesive_energy_eV_per_atom": 4.29, "band_gap_eV": 0.0, "states_at_fermi_level_per_eV_per_atom": 0.18, "unenhanced_sommerfeld_coefficient_mJ_per_K2_per_mol_of_atoms": 0.43, "density_g_per_cm3": 7.26, "volume_Å3_per_atom": 22.75, "magnetic_order": "ferromagnetic", "kind_of_order_is_decided_in_this_method": false, "net_moment_μB_per_formula_unit": 0.99, "formation_energy_with_spin_orbit_eV_per_atom": -0.907, "band_gap_with_spin_orbit_eV": 0.0, "states_at_fermi_level_with_spin_orbit_per_eV_per_atom": 0.31, "dimensions_of_bonding": 3, "is_polar": false, "nearest_neighbours_Å": {"Cu–S": 2.31, "Pa–S": 2.71, "Tl–S": 3.21}, "neighbours": {"Tl": "7 S (2 at 3.21, 2 at 3.22 and 3 at 3.52 Å), 3 Cu (1 at 3.59 and 2 at 3.64 Å) and 3 Tl (1 at 3.77 and 2 at 3.87 Å)", "Cu": "4 S (1 at 2.31, 2 at 2.37 and 1 at 2.38 Å), 2 Cu at 2.70 Å and 2 Pa at 3.28 Å [CuS₄ tetrahedron]", "Pa": "6 S (2 at 2.71 and 4 at 2.75 Å), 4 Cu at 3.28 Å and 2 Pa at 3.87 Å [PaS₆ octahedron]", "S1": "3 Cu (2 at 2.37 and 1 at 2.38 Å), 1 Pa at 2.71 Å and 3 Tl (2 at 3.21 and 1 at 3.52 Å)", "S2": "1 Cu at 2.31 Å, 2 Pa at 2.75 Å and 4 Tl (2 at 3.22 and 2 at 3.52 Å)"}, "lowest_mixture_of_other_formulas": [{"formula": "Tl4PaS4", "space_group": "C2/m", "share_of_atoms": 0.429, "formation_energy_eV_per_atom": -0.994, "structure_is_by_analogy": true}, {"formula": "CuPaS3", "space_group": "Cmcm", "share_of_atoms": 0.318, "formation_energy_eV_per_atom": -1.36, "structure_is_by_analogy": true}, {"formula": "Tl3Cu8S6", "space_group": "C2/m", "share_of_atoms": 0.18, "formation_energy_eV_per_atom": -0.317, "structure_is_by_analogy": true}, {"formula": "Cu", "share_of_atoms": 0.074}], "energy_above_that_mixture_meV_per_atom": -24}, "structure": {"cell": {"a": 14.324, "b": 3.868, "c": 7.807, "beta": 108.84}, "sites": [["Tl", "4i", 0.139, 0, 0.5708], ["Cu", "4i", 0.3181, 0, 0.0157], ["Pa", "2a", 0, 0, 0], ["S", "4i", 0.1981, 0, 0.1665], ["S", "4i", 0.4735, 0, 0.2302]], "relaxed_in": "r²SCAN", "before_relaxation": {"source": "a calculated one from the Alexandria database", "space_group": "C2/m", "cell": {"a": 14.301, "b": 3.916, "c": 7.824, "beta": 108.03}, "sites": [["Tl", "4i", 0.1401, 0, 0.5701], ["Cu", "4i", 0.3192, 0, 0.0136], ["Pa", "2a", 0, 0, 0], ["S", "4i", 0.197, 0, 0.1664], ["S", "4i", 0.4746, 0, 0.226]]}}, "notes_on_the_results": {"notes": ["Through its 7 S, Tl shares faces with 3 Tl and 1 Pa, edges with 4 Tl, 3 Cu and 1 Pa, and corners with 7 Cu and 6 Pa. Through its 4 S, Cu shares edges with 3 Tl, 2 Cu and 2 Pa, and corners with 7 Tl, 2 Cu (Cu–S–Cu 110°) and 1 Pa. Through its 6 S, Pa shares faces with 2 Tl, edges with 2 Tl, 4 Cu and 2 Pa, and corners with 12 Tl and 2 Cu.", "The magnetic order is undecided, since the lowest states are too close to rank with confidence.", "It has no gap, as the valence and conduction bands overlap, by at least 0.29 eV. r²SCAN puts the filled 5f levels of protactinium too high and the empty ones too low, which can close a gap, and then makes its magnetic order unreliable.", "With spin–orbit coupling it has no gap, as the valence and conduction bands, of both spins together, overlap by at least 0.31 eV. Without it there is none, as they overlap by at least 0.29 eV. The two overlaps come from different k-points, so a change in them needn't all be the coupling's."]}, "run_times": {"relaxation_and_ground_state": ["The learned potential PET-MAD, first guess at the structure, which DFT may not use (9 atoms): 8 s on 4 vCPUs (Intel Xeon).", "r²SCAN single point, 2 runs (9 atoms): 14 s (160 k-points, light settings) and 17 s (60 k-points, spin-polarised) on 4 vCPUs (Intel Xeon).", "r²SCAN single point, 9 runs (spin-polarised, light settings): from 8 s (9 atoms, 160 k-points) to 1.9 min (36 atoms, 60 k-points) on 16 vCPUs, summing to 5.8 min.", "r²SCAN relaxation, 8 runs (spin-polarised): from 33 s (9 atoms, 200 k-points, 8 steps) to 4.0 min (36 atoms, 50 k-points, 3 steps) on 16 vCPUs, summing to 11 min.", "r²SCAN single point with band energies, 5 runs (9 atoms, 512 k-points, spin-polarised): from 35 s (bands at 38 k-points) to 55 s (bands at 333 k-points) on 16 vCPUs (Intel Xeon), summing to 3.4 min.", "r²SCAN single point with density of states (9 atoms, 108 k-points, 864-point k-mesh for the density of states, spin-polarised): 24 s on 16 vCPUs (Intel Xeon).", "r²SCAN+SOC single point with density of states (9 atoms, 108 k-points, 864-point k-mesh for the density of states): 30 s on 16 vCPUs (AMD EPYC).", "r²SCAN+SOC single point with band energies (9 atoms, 108 k-points, bands at 18 k-points): 13 s on 16 vCPUs (AMD EPYC).", "Together these used 5.8 vCPU-hours."]}}